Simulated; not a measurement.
{"formula": "BaP2O6", "space_group": "P2_12_12_1", "property": "spin–orbit splittings at the band edges", "method": {"name": "r²SCAN with spin–orbit coupling", "program": "dft", "known_error": "In our tests on 11 semiconductors with no atom heavier than tellurium, r²SCAN's split-off energies were typically 5% under the measured ones (in Carrier and Wei, arXiv:cond-mat/0403409), while its gaps are usually too narrow, and its spin splittings have had only one test against measurement (Sakano et al., arXiv:1205.3005)."}, "notes": ["The bands, and so the gap, were made self-consistent with spin–orbit coupling, with no atom moved.", "The remaining notes are on the crystal's structure and ground state.", "The gap in r²SCAN is typically 20 to 30% too narrow, by our tests."], "values": {"r²SCAN_gap_without_the_coupling_eV": 6.24, "r²SCAN_gap_with_the_coupling_eV": 6.24, "valence_top_at": "Γ", "conduction_bottom_at": "Γ", "valence_spin_splitting_meV": 0, "valence_spin_splitting_coefficient_α_eV_Å": "under 0.05", "conduction_spin_splitting_meV": 0, "conduction_spin_splitting_coefficient_α_eV_Å": "under 0.05"}, "structure": {"cell": {"a": 4.511, "b": 8.35, "c": 13.434}, "sites": [["Ba", "4a", 0.0107, 0.0554, 0.124], ["P", "4a", 0.0368, 0.3234, 0.6536], ["P", "4a", 0.0412, 0.9711, 0.3952], ["O", "4a", -0.0003, 0.868, 0.7402], ["O", "4a", 0.0249, 0.882, 0.2994], ["O", "4a", 0.0309, 0.66, 0.8829], ["O", "4a", 0.0384, 0.3814, 0.0127], ["O", "4a", 0.1319, 0.6391, 0.1155], ["O", "4a", 0.1342, 0.9558, 0.9154]], "relaxed_in": "r²SCAN", "starting_structure": "a measured one from the Crystallography Open Database"}, "ground_state": {"method": "r²SCAN", "program": "dft", "energy_above_hull_meV_per_atom": 0, "magnetic_order": "none"}, "notes_on_the_results": {"notes": ["Without the coupling, neither edge is a threefold level that lies clear of the other bands, so no split-off energy is given.", "Spins at the valence edge: the band's two branches lie within 1 meV of each other. Near Γ they have no splitting that is linear in k, or one with a coefficient under 0.05 eV Å.", "Spins at the conduction edge: the band's two branches lie within 1 meV of each other. Near Γ they have no splitting that is linear in k, or one with a coefficient under 0.05 eV Å."]}, "run_times": {"this_property": ["r²SCAN+SOC single point with band energies (36 atoms, 24 k-points, with a search for the band edges over many further k-points): 2.7 min on 16 vCPUs (AMD EPYC)."]}}